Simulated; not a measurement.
{"formula": "NaMgInCl6", "space_group": "P-31c", "property": "effective masses", "method": {"name": "r²SCAN+rVV10 without spin–orbit coupling or phonons, as the bare bands' conductivity masses, averaged over each edge's carriers at 300 K", "program": "The DFT code and BoltzTraP2 26.3.1", "known_error": "We have no test on bands as narrow as its holes', whose masses depend strongly on the functional, and whose real carriers often hop as small polarons, while in our tests the electrons' masses of 12 semiconductors were 8% off HSE06's."}, "notes": ["A carrier's mass is the harmonic mean over directions.", "The distance to the next band is the least at one k-point, among the states within 0.1 eV of the edge.", "The remaining notes are on the crystal's structure and ground state.", "The gap of a halide in r²SCAN+rVV10 is typically 25 to 35% too narrow, by our tests."], "caution": "Some of these results are doubtful; see the notes after them.", "structure": {"cell": {"a": 6.422, "c": 12.085}, "sites": [["Na", "2b", 0, 0, 0], ["Mg", "2c", "1/3", "2/3", 0.25], ["In", "2d", "2/3", "1/3", 0.25], ["Cl", "12i", 0.0032, 0.3585, 0.1322]], "relaxed_in": "r²SCAN+rVV10", "starting_structure": "a calculated one from the Alexandria database"}, "values": {"electron_mass_mₑ": 0.86, "electron_masses_by_direction_mₑ": {"in the ab plane": 0.78, "along c": 1.1}, "electron_density_of_states_mass_mₑ": 0.79, "effective_density_of_conduction_states_at_300_K_per_cm3": 1.8e+19, "conduction_bottom_at": "Γ", "distance_to_the_next_conduction_band_eV": 0.15, "hole_mass_mₑ": 5.6, "hole_masses_by_direction_mₑ": {"in the ab plane": 18, "along c": 2.4}, "hole_density_of_states_mass_mₑ": 15, "effective_density_of_valence_states_at_300_K_per_cm3": 1.4e+21, "valence_top_at": "M", "distance_to_the_next_valence_band_eV": 0.0}, "ground_state": {"method": "r²SCAN+rVV10", "program": "dft", "energy_above_hull_meV_per_atom": 0, "magnetic_order": "none"}, "notes_on_the_results": {"notes": ["HSE06 puts the valence top at Γ, so the holes' masses may differ from these."]}, "run_times": {"this_property": ["r²SCAN+rVV10 single point with band energies, 5 runs (18 atoms, 32 k-points): from 4 s (bands at 24 k-points) to 19 s (bands at 259 k-points) on 16 vCPUs, summing to 65 s.", "BoltzTraP2, band interpolation and Boltzmann transport (18 atoms, 12 bands, 397 irreducible k-points): 6 s on 4 vCPUs (AMD EPYC).", "Together these used 18 vCPU-minutes."]}}